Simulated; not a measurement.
{"formula": "Sr2NdBiO6", "space_group": "P2_1/c", "property": "surface energy and band edges", "of": {"face": "(0 1 0)", "termination": "O, with O at 0.16 Å and SrO at 1.06 Å beneath it as cut"}, "method": {"name": "r²SCAN on a slab, with HSE06 for the band edges that are marked so", "program": "our DFT code", "known_error": "In our tests on ten faces, ionisation energies were on average 0.4 eV off in HSE06 and 0.8 in r²SCAN, and up to 1.1 and 1.7 too low (MgO), and seven faces' affinities 0.3 and 0.4 eV off on average, and up to 0.9 and 1.2; the surface energy is untested."}, "notes": ["The band edges are the crystal's own, and leave out the face's states in the gap.", "The cut breaks 11.8 Sr–O (2.61 to 2.84 Å), 3.9 Bi–O (2.12 Å) and 3.9 Nd–O (2.33 Å) bonds per nm², for the two new faces together.", "The band edges leave out the 4f levels of Nd, which may really lie in the gap and set the ionisation energy or the affinity.", "The slab is bare and stoichiometric. A learned potential (PET-OMat) chose its cut and starting positions, from which r²SCAN relaxed it, with its middle held. A reconstruction may have been missed.", "The remaining notes are on the crystal's structure and ground state.", "Nd is calculated as trivalent, with its 4f electrons held in the core, so their moment and levels are left out. Its PAW file is pslibrary's, regenerated with an added f projector that was set by agreement with VASP.", "The gap in r²SCAN is usually too narrow, but the 4f levels that are left out, above all Pr's and Tb's, can really lie inside a wide gap, and make the real one narrower still.", "The ground state's values with spin–orbit coupling are our DFT code's without it, plus the changes that VASP finds in r²SCAN, since our DFT code can't add it with our PAW files that hold 4f electrons in the core."], "caution": "The crystal's structure or ground state is in some doubt; see the notes after the results.", "structure": {"cell": {"a": 5.962, "b": 6.133, "c": 10.38, "beta": 124.77}, "sites": [["Sr", "4e", 0.263, 0.048, 0.7495], ["Nd", "2a", 0, 0, 0], ["Bi", "2d", 0.5, 0, 0.5], ["O", "4e", 0.1618, 0.0416, 0.2649], ["O", "4e", 0.2677, 0.6911, 0.0518], ["O", "4e", 0.3722, 0.217, 0.0583]], "relaxed_in": "r²SCAN", "starting_structure": "a measured one from the Crystallography Open Database", "slab": {"atoms": 60, "thickness_A": 18.4, "surface_cell": {"a": 5.96, "b": 8.53, "gamma": 90.3}}}, "values": {"surface_energy_J_per_m2": 1.11, "ionisation_energy_eV": 6.25, "electron_affinity_eV": 3.68, "ionisation_energy_hse06_eV": 6.98, "electron_affinity_hse06_eV": 3.39, "gap_at_face_eV": 1.64, "filled_surface_states_above_valence_top_eV": 0.66, "empty_surface_states_below_conduction_bottom_eV": 0.27, "tensile_surface_stress_averaged_over_directions_N_per_m": 0.3, "outer_atoms_move_out_from_slab_middle_A": {"O": -0.44}}, "ground_state": {"method": "r²SCAN", "program": "our DFT code", "energy_above_hull_meV_per_atom": 0, "magnetic_order_without_4f_moments": "none"}, "notes_on_the_results": {"notes": ["The values leave out spin–orbit coupling, which takes the crystal's gap from 2.57 to 2.56 eV, and can move both band edges.", "The remaining notes are on the crystal's structure and ground state.", "Learned potentials relaxed some other structures of this formula and put them higher, and DFT didn't calculate them, so one may still be lower."]}, "run_times": {"this_property": ["The learned potential PET-OMat, first guess at the structure, which DFT may not use (20 atoms): 14 s on 4 vCPUs (Intel Xeon).", "The learned potential PET-OMat, screening and relaxations of candidate slabs, 3 runs (at most 128 atoms): from 2.2 min (1 face) to 14 min (14 faces) on 16 vCPUs, summing to 18 min.", "Our DFT code, r²SCAN relaxation in a fixed cell, 8 runs (cell with vacuum): from 24 s (40 atoms, 6 k-points, 6 steps) to 83 s (120 atoms, 4 k-points, 7 steps) on 16 vCPUs, summing to 6.7 min.", "Our DFT code, r²SCAN single point, 15 runs: from 12 s (40 atoms, 6 k-points, cell with vacuum) to 4.1 min (60 atoms, 90 k-points, cell with vacuum) on 16 vCPUs, summing to 13 min.", "Our DFT code, r²SCAN single point, 4 runs: from 16 s (20 atoms, 48 k-points) to 42 s (40 atoms, 6 k-points, cell with vacuum) on 4 vCPUs (AMD EPYC), summing to 95 s.", "Our DFT code, r²SCAN single point with band energies, 4 runs (cell with vacuum): from 99 s (60 atoms, 16 k-points, bands at 29 k-points) to 2.8 min (60 atoms, 12 k-points, bands at 29 k-points) on 16 vCPUs, summing to 9.3 min.", "Our DFT code, r²SCAN single point with band energies, 2 runs (20 atoms, bands at 1 k-point): 15 s (36 k-points) and 15 s (24 k-points) on 4 vCPUs (AMD EPYC).", "Our DFT code, HSE06 single point with band energies (20 atoms, 36 k-points, bands at 6 k-points): 2.6 min on 16 vCPUs (AMD EPYC).", "Our DFT code, HSE06 single point, 2 runs (80 atoms, 2 k-points, cell with vacuum): 14 to 24 min each on 32 vCPUs (AMD EPYC).", "Our DFT code, HSE06 single point, 2 runs (40 atoms, 6 k-points, cell with vacuum): 12 to 15 min each on 16 vCPUs.", "Together these used 41 vCPU-hours.", "These runs were for 5 cuts of its faces together."]}}